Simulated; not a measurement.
{"guest": "B", "face": "Ni(111)", "about": "B on the face and between the atoms under it. That bears on whether it gathers at the face of a growing film of Ni, or is buried in it.", "coverage": "1 B atom in the cell, or 2.1 on each nm²", "method": "Plane-wave PAW DFT in VASP 6.6.1, with its usual datasets at 450 eV. rev-vdW-DF2 made the structures, from the proposals of the learned potential PET-MAD. RPBE, BEEF-vdW and r²SCAN+rVV10 are single points on those, with all lengths scaled to each one's own lattice. The face is an ideal one, in a small cell with no other defect, and energies are electronic unless they say otherwise. The slab is Ni54, 10.1 Å thick with its lowest 18 atoms held, in a cell of 0.48 nm² by 23.6 Å. Its k-mesh is 3×3 for structures and 5×5 for energies, which are extrapolated from a Gaussian smearing of 0.2 eV, and have a dipole correction. The slab is a ferromagnet in every run, and rev-vdW-DF2's nonlocal term has its form for spin. Against rev-vdW-DF2's, lengths are +1.8% in RPBE, +1.2% in BEEF-vdW, -0.6% in r²SCAN+rVV10. A depth is measured from the surface that a ball of radius 4 Å traces as it rolls over the film's nuclei. An atom is on the face where that is negative, shallow down to 2.15 Å, and deep from there to 4.3 Å.", "search": "PET-MAD relaxed 50 starts of the atom, on the face and under it, and found 5 minima that leave the other atoms on their sites. DFT relaxed the lowest few of each zone. A zone's state is the lowest that ended there. Any structure in which whole planes of the film had slid was set aside, even if lower, since these values are for the unfaulted film. PET-MAD then tried 3 bands between near minima, and 48 pushes of the atom. A top is the highest saddle that DFT converged on the lowest route that was found between two states, and was followed down on both sides. A route may begin at any site on the face whose depth is less than −0.8 Å, since moves along the face are taken to be easier. A lower state or route may exist, and a hop this near the face needn't have the bulk's barrier.", "known_errors": ["Our check against measurements, mostly quoted ones, had only lone atoms in pure metals, with no halogen and only two on a lattice site. It added the interstitials' zero-point energies. For the deepest H's energy against the enthalpy of solution in the bulk, in 14 cases (H), rev-vdW-DF2 was off by a mean 0.11 eV (24% of their mean size), and by 21% in the changes between them, which met our mark. The first figure is 42% in RPBE, 52% in BEEF-vdW and 23% in r²SCAN+rVV10. For the face's state against the deepest, beside the enthalpy of segregation, in 15 cases (C, S, Si and H), rev-vdW-DF2 was off by a mean 0.29 eV (23% of their mean size), and by 56% in the changes between them, which missed our mark. The first figure is 25% in RPBE, 25% in BEEF-vdW and 30% in r²SCAN+rVV10. Those on a lattice site were off by 0.70 eV (50%) and 0.75 eV (79%), against measurements that we had marked beforehand as weak.", "For the barriers against measured ones, most of which are of diffusion in the bulk and were set beside the inner hop's, in 15 cases (C, H, N and O), rev-vdW-DF2 was off by a mean 0.24 eV (18% of their mean size), and by 34% in the changes between them, which missed our mark. The first figure is 17% in RPBE, 19% in BEEF-vdW and 19% in r²SCAN+rVV10.", "In random samples, the differences between a case's states and tops moved by a mean 0.01 eV (1% of their mean size) and at most 0.10 eV, in 174 cases, with two more k-points each way in rev-vdW-DF2. Lone atoms' formation energies then moved by a mean 0.01 eV (1% of their mean size) and at most 0.14 eV, in 171 cases. The Bader charges' grid wasn't tested.", "Our DFT code, a second code with its own datasets, differed on the energies between states and tops by a mean 0.02 eV (1% of their mean size) and at most 0.14 eV, in 122 cases, and in r²SCAN+rVV10 by a mean 0.02 eV (1% of their mean size) and at most 0.15 eV, in 122 cases. It didn't repeat the formation energies.", "On lattice sites, a larger slab moved those differences in rev-vdW-DF2 by a mean 0.11 eV (13% of their mean size) and at most 0.53 eV, in 18 cases, and the formation energies by a mean 0.09 eV (5% of their mean size) and at most 0.59 eV, in 20 cases.", "Between the atoms, a larger slab moved those differences in rev-vdW-DF2 by a mean 0.08 eV (4% of their mean size) and at most 0.37 eV, in 9 cases, and the formation energies by a mean 0.05 eV (4% of their mean size) and at most 0.20 eV, in 9 cases.", "With three times the starts, on the same potential, 1 of 119 states and 1 of 15 tops were new or over 0.05 eV lower."], "states": {"on the face": {"formation_energy_eV": {"from": "BH3 less 3/2 H2, in the gas", "rev-vdW-DF2": -0.58, "RPBE": -0.26, "BEEF-vdW": -0.25, "r²SCAN+rVV10": -0.4, "range": "0.33 eV, 89% of their mean size", "signs": "agree"}, "in_rev-vdW-DF2": {"depth_Å": -1.39, "height_over_the_clean_face's_outermost_atoms_Å": 1.14, "nearest_neighbours_Å": {"Ni": [1.86, 1.86, 1.86]}, "bader_charge_e": 0.15, "largest_move_of_a_film_atom_Å": 0.07, "strain_energy_of_the_film_without_its_guests_on_the_structures_mesh_eV": 0.08, "change_of_the_cell's_moment_μB": -1.5, "wavenumbers_cm-1": "434 435 567", "it_and_its_neighbours_Å": "B 0.00 0.00 1.14; Ni -1.29 -0.75 0.03; Ni 0.00 1.49 0.03; Ni 1.29 -0.75 0.03"}}, "shallow": {"formation_energy_eV": {"from": "BH3 less 3/2 H2, in the gas", "rev-vdW-DF2": -1.13, "RPBE": -0.88, "BEEF-vdW": -0.88, "r²SCAN+rVV10": -0.73, "range": "0.40 eV, 44% of their mean size", "signs": "agree"}, "energy_over_that_on_the_face_eV": {"rev-vdW-DF2": -0.56, "RPBE": -0.63, "BEEF-vdW": -0.64, "r²SCAN+rVV10": -0.33, "range": "0.31 eV, 57% of their mean size", "signs": "agree"}, "in_rev-vdW-DF2": {"depth_Å": 0.79, "height_over_the_clean_face's_outermost_atoms_Å": -0.8, "nearest_neighbours_Å": {"Ni": [1.88, 1.88, 1.88, 1.92, 1.93, 1.93]}, "bader_charge_e": 0.06, "largest_move_of_a_film_atom_Å": 0.31, "strain_energy_of_the_film_without_its_guests_on_the_structures_mesh_eV": 0.83, "change_of_the_cell's_moment_μB": -2.3, "wavenumbers_cm-1": "590 594 672", "it_and_its_neighbours_Å": "B 0.00 0.00 -0.80; Ni 0.01 -1.53 0.28; Ni -1.33 0.78 0.28; Ni 1.34 0.77 0.27; Ni -1.28 -0.74 -2.03; Ni 1.29 -0.74 -2.02; Ni 0.01 1.49 -2.02"}}, "deep": {"formation_energy_eV": {"from": "BH3 less 3/2 H2, in the gas", "rev-vdW-DF2": -0.82, "RPBE": -0.61, "BEEF-vdW": -0.61, "r²SCAN+rVV10": -0.5, "range": "0.32 eV, 50% of their mean size", "signs": "agree"}, "energy_over_that_on_the_face_eV": {"rev-vdW-DF2": -0.24, "RPBE": -0.36, "BEEF-vdW": -0.36, "r²SCAN+rVV10": -0.1, "range": "0.26 eV, 98% of their mean size", "signs": "agree"}, "in_rev-vdW-DF2": {"depth_Å": 2.98, "height_over_the_clean_face's_outermost_atoms_Å": -2.94, "nearest_neighbours_Å": {"Ni": [1.89, 1.89, 1.89, 1.89, 1.89, 1.89]}, "bader_charge_e": 0.07, "largest_move_of_a_film_atom_Å": 0.2, "strain_energy_of_the_film_without_its_guests_on_the_structures_mesh_eV": 0.7, "change_of_the_cell's_moment_μB": -2.2, "wavenumbers_cm-1": "640 642 676", "it_and_its_neighbours_Å": "B 0.00 0.00 -2.94; Ni 1.32 -0.76 -4.06; Ni -1.32 -0.76 -4.06; Ni 0.00 1.52 -4.06; Ni 0.00 -1.52 -1.82; Ni -1.32 0.76 -1.82; Ni 1.32 0.76 -1.82"}}}, "barriers": {"rates": "By transition-state theory for one atom, at kT/h over the highest in free energy of the top and the two states, with no tunnelling or count of equivalent paths. Only that atom vibrates, harmonically and as in rev-vdW-DF2, with modes under 50 cm⁻¹ raised to that. At a top it has the two modes across its own motion.", "°C": [200, 300, 400], "from the face to the shallow state": {"route": "PET-MAD's route has 1 saddle. DFT tried the tops of 2 routes.", "inward": {"barrier_eV": {"rev-vdW-DF2": 0.93, "RPBE": 0.82, "BEEF-vdW": 0.84, "r²SCAN+rVV10": 1.13, "range": "0.31 eV, 33% of their mean size"}, "rev-vdW-DF2_zero_point_change_to_the_top_eV": -0.02, "rev-vdW-DF2_prefactor_at_300_°C_per_s": "8.5e+12", "log10_rate_constant_per_s": {"rev-vdW-DF2": [3.2, 4.9, 6.1], "RPBE": [4.4, 5.9, 7.0], "BEEF-vdW": [4.1, 5.7, 6.8], "r²SCAN+rVV10": [1.0, 3.1, 4.6], "range": [3.4, 2.8, 2.4]}}, "outward": {"barrier_eV": {"rev-vdW-DF2": 1.49, "RPBE": 1.45, "BEEF-vdW": 1.48, "r²SCAN+rVV10": 1.46, "range": "0.04 eV, 3% of their mean size"}, "rev-vdW-DF2_zero_point_change_to_the_top_eV": -0.04, "rev-vdW-DF2_prefactor_at_300_°C_per_s": "1.2e+13", "log10_rate_constant_per_s": {"rev-vdW-DF2": [-2.3, 0.4, 2.3], "RPBE": [-1.9, 0.8, 2.6], "BEEF-vdW": [-2.3, 0.5, 2.4], "r²SCAN+rVV10": [-2.1, 0.6, 2.5], "range": [0.4, 0.4, 0.3]}}, "top_in_rev-vdW-DF2": {"depth_Å": -0.85, "height_over_the_clean_face's_outermost_atoms_Å": 0.83, "nearest_neighbours_Å": {"Ni": [1.77, 1.78, 2.05, 2.08]}, "bader_charge_e": 0.19, "largest_move_of_a_film_atom_Å": 1.08, "strain_energy_of_the_film_without_its_guests_on_the_structures_mesh_eV": 1.76, "change_of_the_cell's_moment_μB": -1.8, "wavenumbers_cm-1": "303 840", "it_and_its_neighbours_Å": "B 0.00 0.00 0.83; Ni -1.00 1.46 0.93; Ni 0.75 -1.28 -0.15; Ni 1.64 1.00 0.11; Ni -1.71 -0.93 0.11"}, "minima_on_its_two_sides_in_rev-vdW-DF2": {"outer": {"is": "on the face", "depth_Å": -1.38, "eV_against_the_top_on_the_structures_mesh": -0.93}, "inner": {"is": "shallow", "depth_Å": 0.78, "eV_against_the_top_on_the_structures_mesh": -1.53}}}, "from the shallow state to the deep state": {"route": "PET-MAD's route has 1 saddle.", "inward": {"barrier_eV": {"rev-vdW-DF2": 1.75, "RPBE": 1.69, "BEEF-vdW": 1.67, "r²SCAN+rVV10": 1.83, "range": "0.16 eV, 9% of their mean size"}, "rev-vdW-DF2_zero_point_change_to_the_top_eV": -0.04, "rev-vdW-DF2_prefactor_at_300_°C_per_s": "1.0e+13", "log10_rate_constant_per_s": {"rev-vdW-DF2": [-5.2, -2.0, 0.3], "RPBE": [-4.5, -1.4, 0.8], "BEEF-vdW": [-4.3, -1.2, 0.9], "r²SCAN+rVV10": [-6.0, -2.7, -0.3], "range": [1.7, 1.5, 1.2]}}, "outward": {"barrier_eV": {"rev-vdW-DF2": 1.44, "RPBE": 1.42, "BEEF-vdW": 1.39, "r²SCAN+rVV10": 1.59, "range": "0.20 eV, 14% of their mean size"}, "rev-vdW-DF2_zero_point_change_to_the_top_eV": -0.05, "rev-vdW-DF2_prefactor_at_300_°C_per_s": "1.1e+13", "log10_rate_constant_per_s": {"rev-vdW-DF2": [-1.8, 0.8, 2.7], "RPBE": [-1.6, 1.0, 2.9], "BEEF-vdW": [-1.2, 1.3, 3.1], "r²SCAN+rVV10": [-3.5, -0.5, 1.5], "range": [2.3, 1.8, 1.6]}}, "top_in_rev-vdW-DF2": {"depth_Å": 1.29, "height_over_the_clean_face's_outermost_atoms_Å": -1.32, "nearest_neighbours_Å": {"Ni": [1.9, 1.93, 1.94, 2.0, 2.0]}, "bader_charge_e": 0.09, "largest_move_of_a_film_atom_Å": 1.56, "strain_energy_of_the_film_without_its_guests_on_the_structures_mesh_eV": 2.65, "change_of_the_cell's_moment_μB": -2.2, "wavenumbers_cm-1": "453 678", "it_and_its_neighbours_Å": "B 0.00 0.00 -1.32; Ni -1.57 -0.89 -0.73; Ni 1.76 -0.42 -2.00; Ni 0.51 1.74 -2.00; Ni 0.63 -1.12 0.21; Ni -0.67 1.12 0.20"}, "minima_on_its_two_sides_in_rev-vdW-DF2": {"outer": {"is": "shallow", "depth_Å": 0.8, "eV_against_the_top_on_the_structures_mesh": -1.78}, "inner": {"is": "deep", "depth_Å": 2.96, "eV_against_the_top_on_the_structures_mesh": -1.49}}}}, "run_times": ["rev-vdW-DF2 single points on a crystal at several volumes in VASP (1 atoms): 356 s on 16 vCPUs (AMD EPYC).", "RPBE single points on a crystal at several volumes in VASP (1 atoms): 41 s on 16 vCPUs (AMD EPYC).", "BEEF-vdW single points on a crystal at several volumes in VASP (1 atoms): 380 s on 16 vCPUs (AMD EPYC).", "r²SCAN+rVV10 single points on a crystal at several volumes in VASP (1 atoms): 106 s on 16 vCPUs (AMD EPYC).", "a search with the learned potential PET-MAD, 6 runs (54 to 55 atoms): 4 to 370 s each on 16 vCPUs (AMD EPYC, Intel Xeon).", "rev-vdW-DF2 relaxation of a slab in VASP, with the learned potential PET-MAD choosing the steps, 7 runs (54 to 55 atoms): 1,269 to 3,346 s each on 16 vCPUs (AMD EPYC, Intel Xeon).", "rev-vdW-DF2 single point on a slab in VASP, with Bader's charges by critic2, 7 runs (54 to 55 atoms): 1,929 to 4,289 s each on 16 vCPUs (AMD EPYC, Intel Xeon).", "RPBE, BEEF-vdW and r²SCAN+rVV10 single points on a slab in VASP, 6 runs (54 to 55 atoms): 7,902 to 21,618 s each on 16 vCPUs (AMD EPYC, Intel Xeon).", "rev-vdW-DF2 test for spin, force constants of a guest, and single point without it in VASP, 5 runs (55 atoms): 1,968 to 4,613 s each on 16 vCPUs (AMD EPYC, Intel Xeon).", "rev-vdW-DF2 search for a saddle in VASP, with the learned potential PET-MAD choosing the steps, 3 runs (55 atoms): 2,649 to 4,994 s each on 16 vCPUs (AMD EPYC, Intel Xeon).", "rev-vdW-DF2 relaxations from a saddle's two sides in VASP, with the learned potential PET-MAD choosing the steps, 2 runs (55 atoms): 10,693 to 13,889 s each on 16 vCPUs (AMD EPYC, Intel Xeon).", "rev-vdW-DF2 band between two minima in VASP, with the learned potential PET-MAD choosing the steps (55 atoms): 20,164 s on 32 vCPUs (Intel Xeon).", "rev-vdW-DF2 relaxation of a molecule, and its single points in four functionals, in VASP, 2 runs (2 to 4 atoms): 132 to 462 s each on 16 vCPUs (AMD EPYC)."]}